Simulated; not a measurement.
{"formula": "La3SnN", "space_group": "Pm-3m", "property": "relaxed structure and formation energy", "method": {"name": "r²SCAN+rVV10", "program": "dft", "known_error": "On compounds with a large volume per atom in our tests, it missed measured formation enthalpies by 0.06 eV per atom and volumes by 1.7% on average. Its competing phases and elements may have used one too. Put on one zero, their energies agreed within 0.13 meV per atom in nine of ten, but about one magnetic run in fifty ended in another state."}, "notes": ["A learned potential took the relaxation's first steps, and DFT finished it. No distortion of lower symmetry was looked for, except any that an order of spins or orbitals brings, so the crystal may be unstable against one.", "The values with spin–orbit coupling rest on a further run, with no atom moved. All the others leave it out.", "The hull is built from a list of measured and predicted phases of these elements, in the same method. Most of those were relaxed by a learned potential and then loosely by DFT, which in a few left the potential's cell as it was.", "The states at the Fermi level are averaged over about 0.1 eV.", "The formation energy is relative to double hcp La, grey Sn and N₂ molecules.", "Our list of phases has no other structure of this formula, so none was compared.", "The relaxed crystal is itself among the listed phases, one from the Materials Project."], "structure": {"cell": {"a": 5.089}, "sites": [["La", "3c", 0, 0.5, 0.5], ["Sn", "1a", 0, 0, 0], ["N", "1b", 0.5, 0.5, 0.5]], "relaxed_in": "r²SCAN+rVV10", "before_relaxation": {"source": "a calculated one from the Materials Project", "space_group": "Pm-3m", "cell": {"a": 5.107}, "sites": [["La", "3c", 0, 0.5, 0.5], ["Sn", "1a", 0, 0, 0], ["N", "1b", 0.5, 0.5, 0.5]]}}, "values": {"formation_energy_eV_per_atom": -1.186, "energy_above_hull_meV_per_atom": 0, "cohesive_energy_eV_per_atom": 5.38, "band_gap_eV": 0.0, "states_at_fermi_level_per_eV_per_atom": 0.62, "unenhanced_sommerfeld_coefficient_mJ_per_K2_per_mol_of_atoms": 1.46, "density_g_per_cm3": 6.92, "volume_Å3_per_atom": 26.36, "magnetic_order": "none", "formation_energy_with_spin_orbit_eV_per_atom": -1.187, "band_gap_with_spin_orbit_eV": 0.0, "states_at_fermi_level_with_spin_orbit_per_eV_per_atom": 0.62, "dimensions_of_bonding": 3, "is_polar": false, "nearest_neighbours_Å": {"La–N": 2.54, "La–Sn": 3.6}, "neighbours": {"La": "2 N at 2.54 Å (180° apart), 8 La at 3.60 Å and 4 Sn at 3.60 Å", "Sn": "12 La at 3.60 Å [cuboctahedron]", "N": "6 La at 2.54 Å [NLa₆ octahedron]"}, "lowest_mixture_of_other_formulas": [{"formula": "La10Sn4N3", "space_group": "I4/mmm", "share_of_atoms": 0.85, "formation_energy_eV_per_atom": -1.152, "structure_is_from": "Alexandria"}, {"formula": "La4N3", "space_group": "R-3m", "share_of_atoms": 0.117, "formation_energy_eV_per_atom": -1.388, "structure_is_from": "OQMD"}, {"formula": "La", "share_of_atoms": 0.033}], "energy_above_that_mixture_meV_per_atom": -45}, "notes_on_the_results": {"notes": ["No lower state came from starting with parallel or opposed spins. The first, coarse run had moments, which died in the relaxation."]}, "run_times": {"relaxation_and_ground_state": ["r²SCAN+rVV10 single point, 10 runs: from 7 s (5 atoms, 256 k-points, light settings) to 26 s (10 atoms, 128 k-points, spin-polarised, light settings) on 4 vCPUs (AMD EPYC), summing to 2.3 min.", "r²SCAN+rVV10 relaxation, 2 runs (5 atoms, 500 k-points, spin-polarised, 4 steps): 11 to 13 s each on 16 vCPUs (AMD EPYC).", "r²SCAN+rVV10 single point with band energies (5 atoms, 500 k-points, bands at 78 k-points): 13 s on 4 vCPUs (AMD EPYC).", "r²SCAN+rVV10 single point with density of states (5 atoms, 128 k-points, 1,024-point k-mesh for the density of states): 9 s on 4 vCPUs (AMD EPYC).", "r²SCAN+rVV10+SOC single point with density of states (5 atoms, 128 k-points, 1,024-point k-mesh for the density of states): 10 s on 16 vCPUs (AMD EPYC).", "Together these used 20 vCPU-minutes."]}}